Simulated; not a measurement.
{"formula": "Sr4La2Bi3O2", "space_group": "I4/mmm", "property": "orbital make-up of the electronic states", "method": {"name": "r²SCAN+rVV10, with Löwdin's projections of the states", "program": "our DFT code", "known_error": "In our tests on 61 crystals, our DFT code and VASP agreed within 0.05 eV on a centre and 1 point on a share nine times in ten, but another choice of orbitals often changes a share by 10 to 60% of itself, and typically moves a centre by 0.1 eV, or by 0.3 for an early metal's d and 0.7 for a metal's p."}, "notes": ["Our DFT code projects the states on free atoms' orbitals, made orthogonal by Löwdin's method, and our own script averages over energy, so counts and shares are approximate.", "A shell's centre is the mean energy of the middle 80% of its filled states, over all its element's atoms, and its marks are the means around their 10% and 90% points. Its count includes its share of the bonds, so a formally empty shell has one too.", "What a shell has below the lowest energy that is counted, as in the 2s bands of N, O and F, is left out, so its count can be short.", "Energies are from the Fermi level, and states are counted down to −12 eV, or −17 for Bi 6s. A shell may have gaps between its marks, so its centre is a mean and needn't be a level. Weight in a distant band can pull a mark far out, and the centre too.", "Densities of states are of both spins, and are converged to about 5%, except beside narrow peaks and in dips. Those at the Fermi level are averaged over about 0.1 eV, so beside a steep edge they take in its tail.", "The rest of the states lies in shells that aren't named, such as most elements' outer s, or in no orbital, as between the atoms. Most metals' empty p shells aren't projected on, so their neighbours' counts and shares take in part of that weight.", "The empty d shell of Sr is projected on for the shares, and not for the counts.", "The d shells of Sr and La are wide enough to take in part of the neighbours' states, so their weight in the filled states and at the Fermi level can be too high.", "The f shell of La is empty in the free atom, so its count is mixed in from other states, and its weight in the filled states and at the Fermi level depends much on the projection.", "These states are calculated without spin–orbit coupling, which would split Bi 6p."], "values": {"filled_shells": {"La 5d": {"electrons_per_atom": 1.8, "centre_eV": -3.06, "lower_mark_eV": -7.3, "upper_mark_eV": -0.2}, "La 4f": {"electrons_per_atom": 0.2, "centre_eV": -2.95, "lower_mark_eV": -5.4, "upper_mark_eV": -0.3}, "Bi 6s": {"electrons_per_atom": 1.7, "centre_eV": -11.25, "lower_mark_eV": -11.4, "upper_mark_eV": -11.2}, "Bi 6p": {"electrons_per_atom": 4.5, "centre_eV": -2.71, "lower_mark_eV": -3.6, "upper_mark_eV": -2.0}, "O 2p": {"electrons_per_atom": 5.1, "centre_eV": -5.17, "lower_mark_eV": -5.6, "upper_mark_eV": -4.6}}, "states_at_the_fermi_level_per_eV_per_atom": 0.38, "mean_states_per_eV_per_atom_in_ranges_from_the_fermi_level": {"−1.5 to 0 eV": 0.061, "−0.3 to 0 eV": 0.23, "0 to 0.3 eV": 0.56, "0 to 1.5 eV": 1.9}, "shares_at_the_fermi_level_percent": {"La 5d": 60, "Sr 4d": 19, "La 4f": 8, "Bi 6p": 4, "O 2p": 2, "the rest": 6}, "states_at_the_fermi_level_per_eV_per_atom_of_its_element": {"Sr 4d": 0.2, "La 5d": 1.26, "La 4f": 0.16, "Bi 6s": 0.003, "Bi 6p": 0.052, "O 2p": 0.05}}, "structure": {"cell": {"a": 4.966, "c": 26.746}, "sites": [["Sr", "8g", 0, 0.5, 0.0846], ["La", "4e", 0, 0, 0.3067], ["Bi", "2a", 0, 0, 0], ["Bi", "4e", 0, 0, 0.1792], ["O", "4e", 0, 0, 0.3929]], "relaxed_in": "r²SCAN+rVV10", "starting_structure": "a calculated one from the Alexandria database"}, "ground_state": {"method": "r²SCAN+rVV10", "program": "our DFT code", "energy_above_hull_meV_per_atom": 67, "magnetic_order": "none"}, "notes_on_the_results": {"notes": ["Within 1.5 eV of the Fermi level the density of states, per eV and atom and averaged over about 0.1 eV, is highest (5.91) at +1.45 eV. Unaveraged, it is under 0.002, as in a gap or a very light band, from about −1.48 to −0.98 eV."]}, "run_times": {"this_property": ["Our DFT code, r²SCAN+rVV10 single point with density of states, 2 runs (11 atoms, 7×7×7 k-mesh, 14×14×14 k-mesh for the density of states): 46 to 48 s each on 16 vCPUs (AMD EPYC).", "Of these, the runs added for the analysis of the shells (methods run: r²SCAN+rVV10) used 13 vCPU-minutes.", "Of these, the runs added for the analysis of the Fermi level (methods run: r²SCAN+rVV10) used 12 vCPU-minutes.", "A calculation may also rest on runs that weren't added for it."]}}